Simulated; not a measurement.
{"formula": "RbNaFeCl4", "space_group": "P2_1", "property": "effective masses", "method": {"name": "r²SCAN+U+rVV10 without spin–orbit coupling or phonons, as the bare bands' conductivity masses, averaged over each edge's carriers at 300 K", "program": "The DFT code and BoltzTraP2 26.3.1"}, "notes": ["A carrier's mass is the harmonic mean over directions.", "The distance to the next band is the least at one k-point, among the states within 0.1 eV of the edge.", "The moments are held in their order, which a real crystal may have lost at 300 K. Another order, even of nearly the same energy, can halve or double a heavy mass.", "Values are capped at 50 mₑ. A heavier mass is only rough, and the interpolation's noise can make it far too light.", "These masses can depend strongly on the U, and with the same U two codes differed by a quarter in one of our tests. Real carriers in such a crystal may hop as small polarons, which are left out.", "Coordinates of k are in the reciprocal axes of the conventional cell.", "The remaining notes are on the crystal's structure and ground state.", "In our tests on five chlorides and bromides, the gap in r²SCAN with a U was up to 1.5 eV too narrow.", "r²SCAN+U+rVV10 can choose the wrong magnetic order, or give one to a crystal that really has none.", "With a U, an order of the d orbitals can distort a crystal far more than it really does."], "caution": "Some of these results are doubtful; see the notes after them.", "values": {"electron_mass_mₑ": 31, "electron_masses_by_direction_mₑ": {"along a": 18, "along b": 24, "normal to the ab plane": "over 50"}, "electron_density_of_states_mass_mₑ": 14, "effective_density_of_conduction_states_at_300_K_per_cm3": 1.3e+21, "conduction_bottom_at": "Γ", "distance_to_the_next_conduction_band_of_its_spin_eV": 0.19, "hole_mass_mₑ": "over 50", "hole_masses_by_direction_mₑ": {"along b": "over 50", "at 9° from the normal to the ab plane": "over 50", "at 9° from a": "over 50"}, "hole_density_of_states_mass_mₑ": 25, "effective_density_of_valence_states_at_300_K_per_cm3": 3.2e+21, "valence_top_at": "zone-boundary point k = (0.5, 0, 0)", "distance_to_the_next_valence_band_of_its_spin_eV": 0.82}, "structure": {"cell": {"a": 6.73, "b": 6.867, "c": 8.561, "beta": 108.16}, "sites": [["Rb", "2a", 0.2434, 0, 0.4349], ["Na", "2a", 0.2795, 0.0128, 0.9457], ["Fe", "2a", 0.2685, 0.4932, 0.1688], ["Cl", "2a", 0.0326, 0.372, 0.9306], ["Cl", "2a", 0.0929, 0.477, 0.3628], ["Cl", "2a", 0.4758, 0.7443, 0.7776], ["Cl", "2a", 0.4961, 0.2462, 0.7816]], "relaxed_in": "r²SCAN+U+rVV10 (U = 2.5 eV on Fe)", "starting_structure": "a calculated one from the Alexandria database"}, "ground_state": {"method": "r²SCAN+U+rVV10", "program": "dft", "energy_above_hull_meV_per_atom": 63, "magnetic_order": "antiferromagnetic"}, "notes_on_the_results": {"notes": ["Electrons, whose edge lies at Γ: 18.5 mₑ along a, 23.9 along b and 660 normal to the ab plane, with a harmonic mean of 30.8. Their density-of-states mass, with all bands and valleys, is 13.9 mₑ. At the edge's own wavevector, the next band of its spin lies 0.31 eV higher. Among the states within 0.1 eV of the edge, that vertical distance falls to about 0.19 eV.", "The valence band comes within 0.02 eV of its top at Γ too.", "Holes, whose edge lies at the zone-boundary point k = (0.5, 0, 0): 83 mₑ along b, 180 at 9° from the normal to the ab plane and 500 at 9° from a, with a harmonic mean of 150. Their band comes within 0.02 eV of that edge at Γ, where the gap counts as direct. Their density-of-states mass, with all bands and valleys, is 25.3 mₑ. At the edge's own wavevector, the next band of its spin lies 0.83 eV lower. Among the states within 0.1 eV of the edge, that vertical distance falls to about 0.82 eV.", "The remaining notes are on the crystal's structure and ground state.", "The crystal's relaxation moved far from the starting structure.", "The crystal's relaxation began in space group P2_1/m with 14 atoms in the primitive cell, and didn't keep that symmetry."], "on_the_method": {"known_error": "We have no test on magnets or on bands as narrow as its electrons' and holes', whose masses depend strongly on the functional and the U, and whose real carriers often hop as small polarons."}}, "run_times": {"this_property": ["r²SCAN+U+rVV10 single point with band energies, 5 runs (14 atoms, 96 k-points, spin-polarised): from 43 s (bands at 36 k-points) to 3.4 min (bands at 320 k-points) on 16 vCPUs (Intel Xeon), summing to 7.9 min.", "BoltzTraP2, band interpolation and Boltzmann transport (14 atoms, 6 bands, 76 irreducible k-points): 2 s on 4 vCPUs (AMD EPYC).", "Together these used 2.1 vCPU-hours."]}}